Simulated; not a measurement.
{"formula": "Ba2PO3N", "space_group": "Pnma", "property": "spin–orbit splittings at the band edges", "method": {"name": "r²SCAN with spin–orbit coupling", "program": "dft", "known_error": "In our tests on 11 semiconductors with no atom heavier than tellurium, r²SCAN's split-off energies were typically 5% under the measured ones (in Carrier and Wei, arXiv:cond-mat/0403409), while its gaps are usually too narrow, and its spin splittings have had only one test against measurement (Sakano et al., arXiv:1205.3005)."}, "notes": ["The bands, and so the gap, were made self-consistent with spin–orbit coupling, with no atom moved.", "The crystal has an inversion, which with time reversal keeps every level twofold, so no band's spins are split.", "The remaining notes are on the crystal's structure and ground state.", "The gap in r²SCAN is typically 20 to 30% too narrow, by our tests."], "structure": {"cell": {"a": 7.567, "b": 5.771, "c": 10.287}, "sites": [["Ba", "4c", -0.0025, 0.25, 0.1956], ["Ba", "4c", 0.3413, 0.25, 0.9147], ["P", "4c", 0.2704, 0.25, 0.5778], ["O", "4c", 0.4785, 0.25, 0.5825], ["O", "8d", 0.2107, 0.0323, 0.6601], ["N", "4c", 0.1835, 0.25, 0.438]], "relaxed_in": "r²SCAN", "starting_structure": "a calculated one from the Open Quantum Materials Database"}, "values": {"r²SCAN_gap_without_the_coupling_eV": 4.1, "r²SCAN_gap_with_the_coupling_eV": 4.1, "valence_top_at": "Γ", "conduction_bottom_at": "Γ", "valence_spin_splitting_meV": 0, "valence_spin_splitting_coefficient_α_eV_Å": 0, "conduction_spin_splitting_meV": 0, "conduction_spin_splitting_coefficient_α_eV_Å": 0}, "ground_state": {"method": "r²SCAN", "program": "dft", "energy_above_hull_meV_per_atom": 0, "magnetic_order": "none"}, "notes_on_the_results": {"notes": ["Without the coupling, neither edge is a threefold level that lies clear of the other bands, so no split-off energy is given."]}, "run_times": {"this_property": ["r²SCAN+SOC single point with band energies (28 atoms, 24 k-points, with a search for the band edges over many further k-points): 33 s on 16 vCPUs (AMD EPYC)."]}}